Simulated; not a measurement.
{"fragment": "AlH(MeCp)", "formula": "AlC6H8", "abbreviations": {"MeCp": "methylcyclopentadienyl, C6H7"}, "face": "D0₂₃-ZrAl₃(110)", "about": "Part of a network of reactions for the thermal atomic layer deposition of ZrAl3 on itself. The slab was cut from the crystal at rev-vdW-DF2's lattice (a = 4.007, c = 17.296 Å), and is 8.6 Å thick, with its lowest 57% of atoms held and Al outermost. In rev-vdW-DF2 it had the lowest surface energy of 26 endings of 5 low-index faces that aren't polar, each in its smallest cell, at chemical potentials midway between those of the film's equilibria with its two neighbouring solids. In rev-vdW-DF2's tests of this slab with Cl, CO and an adatom, a finer k-mesh than the energies' moved an energy of adsorption by up to 0.03 eV (1.9%), a wider cell (where the site was the same) by 0.01 eV (0.7%), and more held layers by 0.05 eV (3.6%), where the percentages are of those energies' mean size. The film is taken to be this form of the crystal, though it may grow in another, or be amorphous.", "method": "Plane-wave PAW DFT. rev-vdW-DF2 made the structures and vibrations, from starts that learned potentials proposed, and r²SCAN+rVV10, optB88-vdW and RPBE are single points on those structures. optB88-vdW is close kin to rev-vdW-DF2, so their agreement shows little, and RPBE has no dispersion, so it binds large fragments too weakly. A star marks what is adsorbed. Each fragment is alone in its cell on a clean face, where a film that grows is crowded and rough. Energies are electronic, with no zero-point energy unless they say so. The slab is Al66Zr18, with its lowest 48 atoms held, in a cell of 1.47 nm² by 25 Å, with a dipole correction. Its k-mesh is 2×2 shifted for structures and 3×3 shifted for energies, which are extrapolated from a Gaussian smearing of 0.2 eV. Each energy had a search for lower electronic states. rev-vdW-DF2's also tested for a magnet, and the other methods have spin only where it found one. Free molecules and solids were relaxed in rev-vdW-DF2 too, in cells and meshes of their own, and each method has one cutoff for them and the slab. Atoms count as bonded within 1.22 times the sum of their covalent radii plus 0.1 Å, and hollows of different stacking aren't told apart. Wavenumbers are with the slab held still, so by the reduced mass the stretch of a bond to one of its atoms is too low, by up to about half where that atom is much the lighter.", "search": "The learned potential PET-MAD relaxed 112 starts, which were made by docking it at random sites. It then tried 96 changes to the lowest. Another learned potential relaxed 144 more starts. DFT relaxed 5 of the proposed structures.", "known_errors": ["Against 9 binding energies of H, O and small molecules on Ru, Rh and Ir, derived from measurements, the mean absolute error was 0.33 eV (29% of the mean size) in rev-vdW-DF2, 0.49 (43%) in r²SCAN+rVV10, 0.33 (29%) in optB88-vdW and 0.29 (25%) in RPBE. In rev-vdW-DF2, all of them were too strong. RPBE's error is mostly that of NH₃ and two alkanes, which it binds too weakly or not at all. In rev-vdW-DF2, 7 differences between them of over 0.2 eV (0.61 on average) were 25% off, and 100% had the right sign. So rev-vdW-DF2 missed our pass mark (0.2 eV and 25%, with differences under 50% off and 85% right in sign). Trends between faces are barely tested. No measured case had a halogen, a precursor or a large ligand, or was on Mo or a compound.", "In all 26 whole reactions that were checked against tabulated enthalpies (of metal halides, carbonyls and RuO₄), all four methods put the way from the gaseous precursor to the film too far uphill, by a mean 1.6 to 1.9 eV a molecule (47% to 57% of the mean size). Their spread doesn't show this error, and how it's shared among the steps is unknown.", "A random 75 early fragments were searched again, about three times as hard and from another seed. In rev-vdW-DF2 that found a state over 0.1 eV lower (3% of a mean formation energy) in 6 of them, by at most 0.8 eV. The larger ones among them had had about 50 to 65 starts on PET-MAD, where later ones have 112."], "first_starts_that_became_something_else_on_PET-MAD": {"Al(MeCp)* + H*": 14, "Al(MeCpH)*": 1}, "formation_energy_eV": {"reaction": "Al(solid) + 6 CH4(g) → AlH(MeCp)* + 8 H2(g)", "rev-vdW-DF2": 4.99, "r²SCAN+rVV10": 5.78, "optB88-vdW": 4.9, "RPBE": 6.66, "range": "1.76 eV, 32% of their mean size (0.88 eV without RPBE)", "signs": "agree"}, "in_rev-vdW-DF2": {"bonded": "Al to 3 Al and 1 Zr; H to 1 Al", "bonds_to_the_slab_Å": {"Al1–Al(s)": [2.64, 2.92, 2.96], "Al1–Zr(s)": [2.69], "H15–Al(s)": [1.77]}, "own_bonds_Å": {"C2–C6": 1.49, "C6–C7": 1.4, "C7–C9": 1.43, "Al1–C11": 2.47, "C9–C11": 1.4, "Al1–C13": 2.08, "C6–C13": 1.45, "C11–C13": 1.46, "Al1–H15": 1.81}, "bader_charge_e": -0.7, "bader_charges_e": {"Al1": 0.88, "C2": 0.02, "C6": -0.05, "C7": -0.17, "C9": -0.1, "C11": -0.17, "C13": -0.49}, "work_function_eV": {"clean": 4.21, "with_it": 3.82}, "d_band_centre_of_the_bonded_atoms_when_clean_eV": 1.24, "largest_move_of_a_slab_atom_Å": 0.15, "wavenumbers_cm-1": "42 52 65 98 121 124 138 203 222 278 328 435 542 584 617 625 732 751 801 825 863 913 955 987 1011 1019 1027 1069 1181 1216 1251 1316 1361 1364 1400 1420 1434 1479 2914 2967 3008 3073 3101 3111 3125", "poses_and_their_eV_above_it_on_the_structures_mesh": [["Al to 3 Al and 1 Zr; H to 1 Al", 0.0], ["Al to 3 Al and 1 Zr; H to 1 Al", 0.09], ["Al to 4 Al and 1 Zr; H to 1 Al", 0.12]], "structure_Å": "Al1 0.00 0.00 1.17; C2 -2.88 -1.43 2.98; H3 -2.42 -2.20 2.33; H4 -2.75 -1.78 4.02; H5 -3.95 -1.40 2.76; C6 -2.24 -0.09 2.79; C7 -2.87 1.10 2.39; H8 -3.94 1.21 2.19; C9 -1.93 2.17 2.45; H10 -2.15 3.22 2.24; C11 -0.70 1.66 2.87; H12 0.20 2.23 3.08; C13 -0.86 0.22 3.06; H14 -0.21 -0.39 3.70; H15 1.72 -0.21 1.71; Zr(s) -0.26 -0.16 -1.50; Al(s) 2.32 -0.66 0.11; Al(s) 0.26 -2.67 0.02; Al(s) -0.82 2.45 -0.28"}, "run_times": ["a search for a fragment's poses with the learned potential PET-MAD (99 atoms): 879 s on 16 vCPUs (Intel Xeon).", "relaxations with a learned potential, and not DFT (99 atoms): 12 s on one shared H100.", "rev-vdW-DF2 relaxation of a slab, 6 runs (84 to 99 atoms): 34 to 383 s each on 16 vCPUs (AMD EPYC, Intel Xeon).", "rev-vdW-DF2 single point on a slab, with a search for lower electronic states, 3 runs (84 to 99 atoms): 63 to 272 s each on 16 vCPUs (AMD EPYC, Intel Xeon).", "r²SCAN+rVV10 single point on a slab, with a search for lower electronic states, 2 runs (84 to 99 atoms): 99 to 377 s each on 16 vCPUs (AMD EPYC, Intel Xeon).", "optB88-vdW single point on a slab, with a search for lower electronic states, 2 runs (84 to 99 atoms): 56 to 158 s each on 16 vCPUs (AMD EPYC, Intel Xeon).", "RPBE single point on a slab, with a search for lower electronic states, 2 runs (84 to 99 atoms): 31 to 76 s each on 16 vCPUs (AMD EPYC, Intel Xeon).", "rev-vdW-DF2 force constants of an adsorbate by finite differences in the DFT code, 3 runs (99 atoms): 324 to 967 s each on 16 vCPUs (AMD EPYC, Intel Xeon)."]}